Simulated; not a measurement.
{"formula": "ZnMoTeO6", "space_group": "P2_12_12", "property": "band gap's change with temperature", "method": {"name": "the non-adiabatic theory of Allen, Heine and Cardona, with r²SCAN's electrons and harmonic phonons from displaced atoms in a supercell", "program": "VASP 6.6.1, with our DFT code for the Born charges and the electronic permittivity; UPET 0.3.1 for the learned potentials; phonopy 4.13.0 to test the phonons; and our own scripts for the force constants, the longest polar waves and Fröhlich's estimate", "known_error": "In our tests on tetrahedral group IV, III–V and II–VI semiconductors, 12 slopes near 300 K were typically 12% off measurement, mostly too gentle, and 15 zero-point shifts 40% off (most against the values in Miglio et al., arXiv:2011.12765), mostly too large in size, but other crystals may err far more: in LiH the method missed nearly all of the gap's measured fall from 0 to 300 K."}, "notes": ["Each shift, and each change of the cell, is from the static crystal, whose atoms are at rest. A band edge's shift is positive upward in energy. The edges' wave vectors are the ground state's, and a real or warm crystal may order its valleys otherwise. Excitons, spin–orbit coupling and the phonons' anharmonicity are left out.", "The phonons were calculated in one supercell, of 72 atoms and with one wave vector for its electrons, and interpolated to a mesh of 16×14×8, with a correction for longer polar waves.", "A broadening of the levels by 20 meV leaves the polar phonons' part of the slope unsure by about 20%, and usually too steep.", "The interpolation has the atoms' dipoles but not their quadrupoles, which overstates the piezoelectric coupling to sound, and can steepen the gap's fall by a few hundredths of a meV/K.", "With Te, spin–orbit coupling can change an edge and its shift.", "The vibrations are calculated without rVV10, in the cell that was relaxed with it.", "In our tests on layered HfS₂ and MoSe₂, the gap's fall from 0 to 300 K at a fixed lattice was a fifth and a half of the measured one (PMC9502516 and PMC8978178), and the expansion made both misses larger.", "Fröhlich's binding, αħω, is what the field of the polar phonons alone would give a carrier at its band edge, and is only for comparison. Its mass is the square of the mean of √m over directions and over the edge's bands, a polar phonon's energy from the edge.", "A band edge's k is in the reciprocal vectors of the cell that is given.", "The remaining notes are on the crystal's structure and ground state.", "In a wide-gap oxide of Ti, V, Nb, Ta, Mo or W, the gap in r²SCAN+rVV10 is typically 0 to 15% below the measured edge of absorption, by our tests."], "caution": "Some of these results are doubtful; see the notes after them.", "values": {"slope_at_300_K_meV_per_K": null, "zero_point_shift_meV": null, "shift_at_300_K_meV": null, "change_from_0_to_300_K_meV": null, "band_gap_at_300_K_in_r²SCAN+rVV10_eV": null, "by_vibrations_at_a_fixed_lattice": {"slope_at_300_K_meV_per_K": -0.97, "zero_point_shift_meV": -550, "shift_at_300_K_meV": -729}, "valence_edge_at_a_fixed_lattice": {"at": "a point near k = (0.36, 0.42, 0.5)", "slope_at_300_K_meV_per_K": 0.56, "zero_point_shift_meV": 299, "shift_at_300_K_meV": 406}, "conduction_edge_at_a_fixed_lattice": {"at": "a point near k = (0.48, 0, 0.44)", "slope_at_300_K_meV_per_K": -0.42, "zero_point_shift_meV": -251, "shift_at_300_K_meV": -323}, "frohlich_coupling": {"hole": 5.5, "electron": 3.3}, "frohlich_binding_meV": {"hole": 342, "electron": 200}, "frohlich_mass_m_e": {"hole": 5.7, "electron": 2.0}, "mean_electronic_permittivity": 4.6, "mean_static_permittivity": 15.8, "mean_polar_phonon_meV": 62, "mean_phonon_meV": 44, "rms_displacement_along_one_axis_pm": {"O": {"0 K": 6.2, "300 K": 10.7}, "Zn": {"0 K": 4.4, "300 K": 9.3}, "Mo": {"0 K": 3.7, "300 K": 8.6}, "Te": {"0 K": 3.3, "300 K": 7.6}}}, "structure": {"cell": {"a": 5.019, "b": 5.241, "c": 8.812}, "sites": [["Zn", "2a", 0, 0, 0.0237], ["Mo", "2b", 0, 0.5, 0.6892], ["Te", "2b", 0, 0.5, 0.2478], ["O", "4c", 0.1523, 0.2845, 0.5722], ["O", "4c", 0.2238, 0.6745, 0.1072], ["O", "4c", 0.2367, 0.1772, 0.2068]], "relaxed_in": "r²SCAN+rVV10", "starting_structure": "a measured one from the Crystallography Open Database"}, "ground_state": {"method": "r²SCAN+rVV10", "program": "our DFT code", "energy_above_hull_meV_per_atom": 13, "band_gap_eV": 3.26, "band_gap_with_spin_orbit_eV": 3.23, "magnetic_order": "none"}, "notes_on_the_results": {"notes": ["The thermal expansion is left out, since in the learned potential PET-OMAD, which relaxes the structure in place of DFT, some modes change so steeply with strain that the approximation fails by 300 K, as it does near a soft mode or in a very anharmonic crystal.", "Taken at face value it gives a mean linear coefficient of 28.6 × 10⁻⁶/K.", "Without the expansion there are no totals, and the values at a fixed lattice aren't those of a real crystal.", "Halving that mesh moves the shifts at 0 and 300 K by 5 and 4 meV, and the slope by 0.01 meV/K.", "In VASP's runs for the vibrations, the gap between the wave vectors of the ground state's edges is 3.23 eV before any shift.", "The learned potential has no dispersion forces, which layers, chains and molecules need, and that may be why its expansion fails.", "The modes that slide and bend the layers are therefore rough, and so is the slope, which they feed."]}, "run_times": {"this_property": ["Our DFT code, r²SCAN single point (18 atoms, 48 k-points): 15 s on 4 vCPUs (Intel Xeon).", "Our DFT code, r²SCAN DFPT permittivity and Born charges with their ground state (18 atoms, 48 k-points, 192-point k-mesh for the field's response in a reduced basis): 1.9 min on 16 vCPUs (Intel Xeon).", "The learned potential PET-OMAD, relaxation, and quasi-harmonic phonons in supercells (18-atom unit cell): 3.4 min on 4 vCPUs (AMD EPYC).", "Our DFT code, r²SCAN+rVV10 single point with band energies, 7 runs (18 atoms, 48 k-points): from 14 s (bands at 1 k-point) to 21 s (bands at 17 k-points) on 4 vCPUs (AMD EPYC), summing to 2.1 min."]}}